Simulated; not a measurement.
{"series": "Sb through sheets with one chalcogen vacancy in the upper face", "what_changes": "the sheet", "about": "These values are gathered from the members' own records, and the series may have further members that aren't given here. A pair of members is compared in the methods that have both. The methods disagree on it if two put it in opposite orders, each by more than any stated margin, and it's otherwise too close to tell if one is within that margin. Signs are counted likewise. A percentage is null where the mean size is within the margin. Agreement between methods doesn't show that they're right.", "quantities": [{"quantity": "the barrier for one neutral atom to pass through, from where it lands on the upper face (0 where it falls into the opening; a low one can hide a deep trap, as it leaves out the energy to get away), in eV", "methods_and_checks": ["Plane-wave PAW DFT in our DFT code, on a neutral, free-standing sheet. r²SCAN+rVV10 (in TaS₂ and NbS₂, rev-vdW-DF2) relaxed the minima and paths, which the learned potential PET-MAD-S 1.6 proposed, and the other functionals are single points at its structures. The barriers are unchecked, as we found no measured one for a metal's passage through a known opening. Against related measurements, mostly on supported sheets or bulk crystals, r²SCAN+rVV10 missed two of our marks. Taking a top under the free atom's energy plus 0.3 eV as passable, it gave 4 of 5 reported outcomes (3 of them inferred with DFT's help), but not the only one that was blocked, Au at bilayer silica. For K on graphene it gave a binding 46% (0.46 eV) stronger, and a height just over 7% lower, than those on graphite, against marks of 25% and 7%. It met our marks on 6 bond lengths in graphene's holes (1.2% off on average; 4 are EXAFS fits of N-doped carbon powders) and on adatoms' sites and magnetism (5 of 6 right, but not Co's site). The search can miss a lower path or minimum. A second one, with other random starts and twice the effort, moved 5 of 58 random cases' barriers by over 0.1 eV: one down by 0.4 eV (53%), and four up by 8 to 14%. Another learned potential led DFT to a barrier over 0.1 eV lower in 2 of 27 (by 4 to 5%), and to such a deeper minimum in 1 of 28 (by 7% of its binding). Cells about twice as large moved 10 barriers by 0.05 eV on average (1.5% of their mean, but 45% of the smallest), and their binding energies by up to 7%, though the cases that depend most on the k-mesh weren't among them. In 4 cases VASP, on the same structures, differed by up to 0.02 eV in the barrier (at most 8%) and up to 0.13 eV in the binding energy (29% of that one)."], "members": [{"member": "monolayer 1H-MoSe₂", "r²SCAN+rVV10": 6.7, "HSE06+rVV10": 6.52, "rev-vdW-DF2": 6.51, "RPBE": 6.42}, {"member": "monolayer 1H-MoS₂", "r²SCAN+rVV10": 7.78, "HSE06+rVV10": 7.6, "rev-vdW-DF2": 7.61, "RPBE": 7.53}, {"member": "monolayer 1H-MoTe₂", "r²SCAN+rVV10": 5.56, "HSE06+rVV10": 5.56, "rev-vdW-DF2": 5.36, "RPBE": 5.21}, {"member": "monolayer 1H-NbS₂", "rev-vdW-DF2": 3.9, "r²SCAN+rVV10": 4.0, "RPBE": 4.1}, {"member": "monolayer 1H-TaS₂", "rev-vdW-DF2": 3.98, "r²SCAN+rVV10": 3.87, "RPBE": 4.13}, {"member": "monolayer 1H-WSe₂", "r²SCAN+rVV10": 6.31, "HSE06+rVV10": 6.46, "rev-vdW-DF2": 6.27, "RPBE": 6.29}, {"member": "monolayer 1H-WS₂", "r²SCAN+rVV10": 7.96, "HSE06+rVV10": 7.93, "rev-vdW-DF2": 7.91, "RPBE": 7.88}, {"member": "monolayer 1T-HfSe₂", "note": "The finer k-mesh moved r²SCAN+rVV10's binding energy from 2.83 to 3.44 eV, so it probably depends on the cell's size too. On that mesh the guest leaves a band partly filled, which at this coverage costs an energy that a lone atom wouldn't pay. The finer k-mesh moved r²SCAN+rVV10's barrier from 3.23 to 4.13 eV, so it probably depends on the cell's size too. On that mesh the guest leaves a band partly filled, which at this coverage costs an energy that a lone atom wouldn't pay.", "r²SCAN+rVV10": 4.13, "HSE06+rVV10": 4.04, "rev-vdW-DF2": 3.52, "RPBE": 3.5}, {"member": "monolayer 1T-HfS₂", "note": "The finer k-mesh moved r²SCAN+rVV10's binding energy from 2.80 to 3.34 eV, so it probably depends on the cell's size too. The finer k-mesh moved r²SCAN+rVV10's barrier from 3.99 to 4.75 eV, so it probably depends on the cell's size too.", "r²SCAN+rVV10": 4.75, "HSE06+rVV10": 4.75, "rev-vdW-DF2": 4.09, "RPBE": 4.15}, {"member": "monolayer 1T-PtSe₂", "note": "The finer k-mesh moved r²SCAN+rVV10's binding energy from 3.50 to 3.89 eV, so it probably depends on the cell's size too. The finer k-mesh moved r²SCAN+rVV10's barrier from 2.96 to 3.40 eV, so it probably depends on the cell's size too.", "r²SCAN+rVV10": 3.4, "HSE06+rVV10": 3.5, "rev-vdW-DF2": 3.02, "RPBE": 2.8}, {"member": "monolayer 1T-PtS₂", "note": "The finer k-mesh moved r²SCAN+rVV10's binding energy from 3.23 to 3.52 eV, so it probably depends on the cell's size too. The finer k-mesh moved r²SCAN+rVV10's barrier from 2.77 to 3.13 eV, so it probably depends on the cell's size too.", "r²SCAN+rVV10": 3.13, "HSE06+rVV10": 3.24, "rev-vdW-DF2": 2.84, "RPBE": 2.66}, {"member": "monolayer 1T-SnS₂", "r²SCAN+rVV10": 2.37, "HSE06+rVV10": 2.27, "rev-vdW-DF2": 1.94, "RPBE": 2.05}, {"member": "monolayer 1T-TiS₂", "r²SCAN+rVV10": 3.09, "HSE06+rVV10": 2.98, "rev-vdW-DF2": 2.86, "RPBE": 2.85}, {"member": "monolayer 1T-ZrS₂", "note": "The finer k-mesh moved r²SCAN+rVV10's binding energy from 2.45 to 2.94 eV, so it probably depends on the cell's size too. The finer k-mesh moved r²SCAN+rVV10's barrier from 3.25 to 3.86 eV, so it probably depends on the cell's size too.", "r²SCAN+rVV10": 3.86, "HSE06+rVV10": 3.73, "rev-vdW-DF2": 3.35, "RPBE": 3.25}, {"member": "monolayer GaS", "note": "The finer k-mesh moved r²SCAN+rVV10's binding energy from 2.55 to 2.96 eV, so it probably depends on the cell's size too. The finer k-mesh moved r²SCAN+rVV10's barrier from 3.77 to 4.03 eV, so it probably depends on the cell's size too.", "r²SCAN+rVV10": 4.03, "HSE06+rVV10": 3.98, "rev-vdW-DF2": 3.59, "RPBE": 3.32}, {"member": "monolayer GaSe", "note": "The finer k-mesh moved r²SCAN+rVV10's binding energy from 2.95 to 3.44 eV, so it probably depends on the cell's size too. The finer k-mesh moved r²SCAN+rVV10's barrier from 3.50 to 3.95 eV, so it probably depends on the cell's size too.", "r²SCAN+rVV10": 3.95, "HSE06+rVV10": 3.93, "rev-vdW-DF2": 3.25, "RPBE": 2.97}, {"member": "monolayer InSe", "note": "The finer k-mesh moved r²SCAN+rVV10's binding energy from 2.68 to 3.01 eV, so it probably depends on the cell's size too. The finer k-mesh moved r²SCAN+rVV10's barrier from 2.95 to 3.24 eV, so it probably depends on the cell's size too.", "r²SCAN+rVV10": 3.24, "HSE06+rVV10": 3.25, "rev-vdW-DF2": 2.64, "RPBE": 2.34}], "agreement": {"margin": 0.1, "all methods": {"on_each_member's_sign": {"agree": 17, "disagree": 0}, "on_each_pair's_order": {"agree": 117, "disagree": 7, "too_close_to_tell": 12}}, "rev-vdW-DF2 against r²SCAN+rVV10": {"on_each_member's_sign": {"agree": 17, "disagree": 0}, "on_each_pair's_order": {"agree": 122, "disagree": 5, "too_close_to_tell": 9}, "mean_difference": -0.323, "mean_absolute_difference_as_percent_of_the_mean_size": 7.3, "mean_absolute_difference_in_changes_between_members_as_percent_of_their_mean_size": 15.4}, "RPBE against r²SCAN+rVV10": {"on_each_member's_sign": {"agree": 17, "disagree": 0}, "on_each_pair's_order": {"agree": 118, "disagree": 5, "too_close_to_tell": 13}, "mean_difference": -0.393, "mean_absolute_difference_as_percent_of_the_mean_size": 9.5, "mean_absolute_difference_in_changes_between_members_as_percent_of_their_mean_size": 21.5}, "HSE06+rVV10 against r²SCAN+rVV10": {"on_each_member's_sign": {"agree": 15, "disagree": 0}, "on_each_pair's_order": {"agree": 99, "disagree": 0, "too_close_to_tell": 6}, "mean_difference": -0.0347, "mean_absolute_difference_as_percent_of_the_mean_size": 1.8, "mean_absolute_difference_in_changes_between_members_as_percent_of_their_mean_size": 5.8}}}, {"quantity": "the atom's binding energy in the deepest minimum that was found at the opening with the sheet's atoms in their places, from the free atom (positive where it binds), in eV", "methods_and_checks": ["Plane-wave PAW DFT in our DFT code, on a neutral, free-standing sheet. r²SCAN+rVV10 (in TaS₂ and NbS₂, rev-vdW-DF2) relaxed the minima and paths, which the learned potential PET-MAD-S 1.6 proposed, and the other functionals are single points at its structures. The barriers are unchecked, as we found no measured one for a metal's passage through a known opening. Against related measurements, mostly on supported sheets or bulk crystals, r²SCAN+rVV10 missed two of our marks. Taking a top under the free atom's energy plus 0.3 eV as passable, it gave 4 of 5 reported outcomes (3 of them inferred with DFT's help), but not the only one that was blocked, Au at bilayer silica. For K on graphene it gave a binding 46% (0.46 eV) stronger, and a height just over 7% lower, than those on graphite, against marks of 25% and 7%. It met our marks on 6 bond lengths in graphene's holes (1.2% off on average; 4 are EXAFS fits of N-doped carbon powders) and on adatoms' sites and magnetism (5 of 6 right, but not Co's site). The search can miss a lower path or minimum. A second one, with other random starts and twice the effort, moved 5 of 58 random cases' barriers by over 0.1 eV: one down by 0.4 eV (53%), and four up by 8 to 14%. Another learned potential led DFT to a barrier over 0.1 eV lower in 2 of 27 (by 4 to 5%), and to such a deeper minimum in 1 of 28 (by 7% of its binding). Cells about twice as large moved 10 barriers by 0.05 eV on average (1.5% of their mean, but 45% of the smallest), and their binding energies by up to 7%, though the cases that depend most on the k-mesh weren't among them. In 4 cases VASP, on the same structures, differed by up to 0.02 eV in the barrier (at most 8%) and up to 0.13 eV in the binding energy (29% of that one)."], "members": [{"member": "monolayer 1H-MoSe₂", "r²SCAN+rVV10": 3.49, "HSE06+rVV10": 3.99, "rev-vdW-DF2": 3.58, "RPBE": 2.57}, {"member": "monolayer 1H-MoS₂", "r²SCAN+rVV10": 3.21, "HSE06+rVV10": 3.69, "rev-vdW-DF2": 3.35, "RPBE": 2.33}, {"member": "monolayer 1H-MoTe₂", "r²SCAN+rVV10": 4.06, "HSE06+rVV10": 4.58, "rev-vdW-DF2": 4.1, "RPBE": 3.12}, {"member": "monolayer 1H-NbS₂", "rev-vdW-DF2": 2.96, "r²SCAN+rVV10": 2.73, "RPBE": 2.14}, {"member": "monolayer 1H-TaS₂", "rev-vdW-DF2": 2.88, "r²SCAN+rVV10": 2.48, "RPBE": 2.02}, {"member": "monolayer 1H-WSe₂", "r²SCAN+rVV10": 3.3, "HSE06+rVV10": 3.75, "rev-vdW-DF2": 3.36, "RPBE": 2.35}, {"member": "monolayer 1H-WS₂", "r²SCAN+rVV10": 3.0, "HSE06+rVV10": 3.42, "rev-vdW-DF2": 3.11, "RPBE": 2.07}, {"member": "monolayer 1T-HfSe₂", "note": "The finer k-mesh moved r²SCAN+rVV10's binding energy from 2.83 to 3.44 eV, so it probably depends on the cell's size too. On that mesh the guest leaves a band partly filled, which at this coverage costs an energy that a lone atom wouldn't pay. The finer k-mesh moved r²SCAN+rVV10's barrier from 3.23 to 4.13 eV, so it probably depends on the cell's size too. On that mesh the guest leaves a band partly filled, which at this coverage costs an energy that a lone atom wouldn't pay.", "r²SCAN+rVV10": 3.44, "HSE06+rVV10": 3.67, "rev-vdW-DF2": 3.23, "RPBE": 2.37}, {"member": "monolayer 1T-HfS₂", "note": "The finer k-mesh moved r²SCAN+rVV10's binding energy from 2.80 to 3.34 eV, so it probably depends on the cell's size too. The finer k-mesh moved r²SCAN+rVV10's barrier from 3.99 to 4.75 eV, so it probably depends on the cell's size too.", "r²SCAN+rVV10": 3.34, "HSE06+rVV10": 3.64, "rev-vdW-DF2": 3.11, "RPBE": 2.27}, {"member": "monolayer 1T-PtSe₂", "note": "The finer k-mesh moved r²SCAN+rVV10's binding energy from 3.50 to 3.89 eV, so it probably depends on the cell's size too. The finer k-mesh moved r²SCAN+rVV10's barrier from 2.96 to 3.40 eV, so it probably depends on the cell's size too.", "r²SCAN+rVV10": 3.89, "HSE06+rVV10": 4.13, "rev-vdW-DF2": 3.78, "RPBE": 2.76}, {"member": "monolayer 1T-PtS₂", "note": "The finer k-mesh moved r²SCAN+rVV10's binding energy from 3.23 to 3.52 eV, so it probably depends on the cell's size too. The finer k-mesh moved r²SCAN+rVV10's barrier from 2.77 to 3.13 eV, so it probably depends on the cell's size too.", "r²SCAN+rVV10": 3.52, "HSE06+rVV10": 3.79, "rev-vdW-DF2": 3.44, "RPBE": 2.42}, {"member": "monolayer 1T-SnS₂", "r²SCAN+rVV10": 2.47, "HSE06+rVV10": 2.57, "rev-vdW-DF2": 2.33, "RPBE": 1.52}, {"member": "monolayer 1T-TiS₂", "r²SCAN+rVV10": 2.22, "HSE06+rVV10": 2.28, "rev-vdW-DF2": 2.5, "RPBE": 1.67}, {"member": "monolayer 1T-ZrS₂", "note": "The finer k-mesh moved r²SCAN+rVV10's binding energy from 2.45 to 2.94 eV, so it probably depends on the cell's size too. The finer k-mesh moved r²SCAN+rVV10's barrier from 3.25 to 3.86 eV, so it probably depends on the cell's size too.", "r²SCAN+rVV10": 2.94, "HSE06+rVV10": 3.23, "rev-vdW-DF2": 2.81, "RPBE": 1.88}, {"member": "monolayer GaS", "note": "The finer k-mesh moved r²SCAN+rVV10's binding energy from 2.55 to 2.96 eV, so it probably depends on the cell's size too. The finer k-mesh moved r²SCAN+rVV10's barrier from 3.77 to 4.03 eV, so it probably depends on the cell's size too.", "r²SCAN+rVV10": 2.96, "HSE06+rVV10": 3.07, "rev-vdW-DF2": 2.61, "RPBE": 1.64}, {"member": "monolayer GaSe", "note": "The finer k-mesh moved r²SCAN+rVV10's binding energy from 2.95 to 3.44 eV, so it probably depends on the cell's size too. The finer k-mesh moved r²SCAN+rVV10's barrier from 3.50 to 3.95 eV, so it probably depends on the cell's size too.", "r²SCAN+rVV10": 3.44, "HSE06+rVV10": 3.55, "rev-vdW-DF2": 2.99, "RPBE": 2.06}, {"member": "monolayer InSe", "note": "The finer k-mesh moved r²SCAN+rVV10's binding energy from 2.68 to 3.01 eV, so it probably depends on the cell's size too. The finer k-mesh moved r²SCAN+rVV10's barrier from 2.95 to 3.24 eV, so it probably depends on the cell's size too.", "r²SCAN+rVV10": 3.01, "HSE06+rVV10": 3.19, "rev-vdW-DF2": 2.69, "RPBE": 1.8}], "agreement": {"margin": 0.1, "all methods": {"on_each_member's_sign": {"agree": 17, "disagree": 0}, "on_each_pair's_order": {"agree": 97, "disagree": 13, "too_close_to_tell": 26}}, "rev-vdW-DF2 against r²SCAN+rVV10": {"on_each_member's_sign": {"agree": 17, "disagree": 0}, "on_each_pair's_order": {"agree": 101, "disagree": 12, "too_close_to_tell": 23}, "mean_difference": -0.0394, "mean_absolute_difference_as_percent_of_the_mean_size": 6.3, "mean_absolute_difference_in_changes_between_members_as_percent_of_their_mean_size": 48.2}, "RPBE against r²SCAN+rVV10": {"on_each_member's_sign": {"agree": 17, "disagree": 0}, "on_each_pair's_order": {"agree": 99, "disagree": 9, "too_close_to_tell": 28}, "mean_difference": -0.971, "mean_absolute_difference_as_percent_of_the_mean_size": 30.9, "mean_absolute_difference_in_changes_between_members_as_percent_of_their_mean_size": 49.2}, "HSE06+rVV10 against r²SCAN+rVV10": {"on_each_member's_sign": {"agree": 15, "disagree": 0}, "on_each_pair's_order": {"agree": 82, "disagree": 2, "too_close_to_tell": 21}, "mean_difference": 0.284, "mean_absolute_difference_as_percent_of_the_mean_size": 8.8, "mean_absolute_difference_in_changes_between_members_as_percent_of_their_mean_size": 33.9}}}]}